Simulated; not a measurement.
{"formula": "WBe22", "space_group": "Fd-3m", "property": "surface energy and work function", "of": {"face": "(1 0 0)", "terminations": ["Be, with 4 Be at 0.11 Å beneath it as cut", "4 Be, with 2 Be at 0.16 Å beneath it as cut"]}, "method": {"name": "r²SCAN on a slab", "program": "dft", "known_error": "In our r²SCAN tests, work functions were 0.2 eV too low on average and up to 0.7 (37 faces of 16 crystals), and five elements' mean surface energies within 21% of measurement; compounds' are untested."}, "notes": ["The surface stress is rough: in our test on one face of a metal, it went from 0.8 to 1.9 N/m with the mesh and the thickness.", "The cut breaks 77.9 Be–Be (2.05 to 2.46 Å) and 9.0 W–Be (2.50 to 2.53 Å) bonds per nm², for the two new faces together.", "The slab's two sides differ, so its energy and stress are their means, and any pair of numbers is in the order of the terminations.", "The slab is bare and stoichiometric. A learned potential (PET-OMat) chose its cut and starting positions, from which r²SCAN relaxed it, with its middle held. A reconstruction may have been missed, and no other thickness was tried.", "The values leave out spin–orbit coupling."], "structure": {"origin_choice": 2, "cell": {"a": 11.554}, "sites": [["W", "8a", 0.125, 0.125, 0.125], ["Be", "16c", 0, 0, 0], ["Be", "16d", 0.5, 0.5, 0.5], ["Be", "48f", 0.4904, 0.125, 0.125], ["Be", "96g", 0.0598, 0.0598, 0.3238]], "relaxed_in": "r²SCAN", "starting_structure": "a calculated one from the Materials Project", "slab": {"atoms": 92, "thickness_A": 11.6, "surface_cell": {"a": 8.17, "b": 8.17, "gamma": 90.0}}}, "values": {"mean_surface_energy_J_per_m2": 2.51, "work_function_eV": [4.88, 4.84], "mean_tensile_surface_stress_averaged_over_directions_N_per_m": 1.6, "outer_atoms_move_out_from_slab_middle_A": [{"Be": -0.12}, {"Be": -0.13}]}, "ground_state": {"method": "r²SCAN", "program": "dft", "energy_above_hull_meV_per_atom": 19, "magnetic_order": "none"}, "notes_on_the_results": {"notes": ["Another cut of this face gives 2.45 J/m²."]}, "run_times": {"this_property": ["The learned potential PET-OMat, first guess at the structure, which DFT may not use (46 atoms): 9 s on 4 vCPUs (AMD EPYC).", "The learned potential PET-OMat, screening and relaxations of candidate slabs, 5 runs: from 14 s (at most 112 atoms) to 4.1 min (at most 200 atoms, 4 faces) on 16 vCPUs, summing to 10 min.", "r²SCAN relaxation in a fixed cell, 6 runs (cell with vacuum): from 45 s (92 atoms, 25 k-points, 5 steps) to 2.8 min (138 atoms, 20 k-points, 6 steps) on 16 vCPUs (Intel Xeon), summing to 8.4 min.", "r²SCAN single point, 9 runs: from 40 s to 2.2 min (both of those: 138 atoms, 35 k-points, cell with vacuum) on 16 vCPUs, summing to 11 min.", "Together these used 7.9 vCPU-hours.", "These runs were for 6 cuts of its faces together."]}}